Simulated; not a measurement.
{"formula": "CsPtS2", "space_group": "Cmcm", "property": "Bader charges", "method": {"name": "r²SCAN+rVV10, with Bader's analysis of the density", "program": "our DFT code", "known_error": "In our tests on over 100 crystals, our DFT code's and VASP's mean charges of an element differed by 0.01 e in the median, and by about 0.3 e at most, in perchlorates, where our DFT code's match a calculation with all the electrons."}, "notes": ["A Bader charge is not an oxidation state: in a salt it's usually smaller, and in an alloy it also counts how the atoms share the space.", "Our own script averages the atoms' charges, and gives any maximum of the density on a bond between two like atoms of a non-metal or metalloid to those atoms.", "The values leave out spin–orbit coupling.", "The remaining notes are on the crystal's structure and ground state.", "r²SCAN+rVV10 can choose the wrong magnetic order, or give one to a crystal that really has none."], "caution": "The crystal's structure or ground state is in some doubt; see the notes after the results.", "values": {"mean_charges_e": {"Cs": 0.84, "Pt": 0.28, "S": -0.56}, "mean_basin_volumes_Å3": {"Cs": 39.2, "Pt": 25.0, "S": 30.6}}, "structure": {"cell": {"a": 6.185, "b": 13.271, "c": 6.939}, "sites": [["Cs", "4c", 0, 0.1574, 0.25], ["Pt", "4c", 0, 0.4986, 0.25], ["S", "8f", 0, 0.3861, 0.5018]], "relaxed_in": "r²SCAN+rVV10", "starting_structure": "a calculated one from the Alexandria database"}, "ground_state": {"method": "r²SCAN+rVV10", "program": "our DFT code", "energy_above_hull_meV_per_atom": 151, "magnetic_order": "antiferromagnetic"}, "notes_on_the_results": {"notes": ["The basins leave out 12% of the cell, where the density is under 0.001 electrons per bohr³.", "The remaining notes are on the crystal's structure and ground state.", "In its magnetic order, a distortion strains the crystal by up to 0.3% and shifts atoms by up to 0.03 Å, which is averaged out in the structure that is given.", "In r²SCAN+rVV10, a gap as narrow as this crystal's is often half the real one, or less."]}, "run_times": {"this_property": ["Our DFT code, r²SCAN+rVV10 single point with Bader charges (16 atoms, 192 k-points, spin-polarised): 92 s on 16 vCPUs (Intel Xeon)."]}}